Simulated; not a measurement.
{"formula": "NbBr2F2", "space_group": "Immm", "property": "relaxed structure and formation energy", "method": {"name": "r²SCAN+rVV10", "program": "dft", "known_error": "On crystals of molecules or chains in our tests, it missed measured formation enthalpies by 0.07 eV per atom and volumes by 3% on average; but in 131 F-rich crystals, r²SCAN+rVV10, mostly without a U, made every volume smaller than the measured one, by 6% on average. Its competing phases and elements may have used any of our builds. Put on one zero, their energies agreed within 0.13 meV per atom in nine of ten, but about one magnetic run in fifty ended in another state."}, "notes": ["A learned potential took the relaxation's first steps, and DFT finished it. No distortion of lower symmetry was looked for, except any that an order of spins or orbitals brings, so the crystal may be unstable against one.", "The hull is built from a list of measured and predicted phases of these elements, in the same method. Most of those were relaxed by a learned potential and then loosely by DFT, which in a few left the potential's cell as it was.", "In our tests the cohesive energies of 22 transition metals missed by 0.4 eV per atom on average, and a compound carries its elements' errors in proportion.", "A label such as Br1 counts that element's sites, in the structure's order.", "The formation energy is relative to bcc Nb, solid Br₂ and F₂ molecules.", "The gap of a halide in r²SCAN+rVV10 is typically 25 to 35% too narrow, by our tests."], "caution": "Some of these results are doubtful; see the notes after them.", "structure": {"cell": {"a": 6.989, "b": 7.748, "c": 7.855}, "sites": [["Nb", "4e", 0.2148, 0, 0], ["Br", "4i", 0, 0, 0.2644], ["Br", "4j", 0.5, 0, 0.2254], ["F", "8n", 0.2254, 0.2418, 0]], "relaxed_in": "r²SCAN+rVV10", "before_relaxation": {"source": "a guess, made by putting other elements into another crystal's structure, and relaxing or resizing it with learned potentials", "space_group": "Immm", "cell": {"a": 7.076, "b": 8.27, "c": 8.506}, "sites": [["Nb", "4e", 0.2158, 0, 0], ["Br", "4i", 0, 0, 0.2444], ["Br", "4j", 0.5, 0, 0.2123], ["F", "8n", 0.2334, 0.2248, 0]]}}, "values": {"formation_energy_eV_per_atom": -2.19, "energy_above_hull_meV_per_atom": 0, "cohesive_energy_eV_per_atom": 4.49, "band_gap_eV": 1.98, "gap_is_direct": false, "least_direct_gap_eV": 2.12, "density_g_per_cm3": 4.54, "volume_Å3_per_atom": 21.27, "magnetic_order": "none", "dimensions_of_bonding": 1, "is_polar": false, "nearest_neighbours_Å": {"Nb–F": 1.88, "Nb–Br": 2.56}, "neighbours": {"Nb": "2 F at 1.88 Å (175° apart), 4 Br (2 at 2.56 and 2 at 2.67 Å) and 1 Nb at 3.00 Å [NbF₂Br₄ octahedron, angles 83 to 108°]", "Br1": "2 Nb at 2.56 Å (72° apart)", "Br2": "2 Nb at 2.67 Å (97° apart)", "F": "1 Nb at 1.88 Å"}, "lowest_mixture_of_other_formulas": [{"formula": "NbF5", "space_group": "C2/m", "share_of_atoms": 0.48, "formation_energy_eV_per_atom": -3.36, "structure_is_from": "the Materials Project"}, {"formula": "NbBr4", "space_group": "C2/m", "share_of_atoms": 0.3, "formation_energy_eV_per_atom": -1.057, "structure_is_from": "the Materials Project"}, {"formula": "Nb3Br8", "space_group": "R-3m", "share_of_atoms": 0.22, "formation_energy_eV_per_atom": -1.123, "structure_is_from": "the Materials Project"}], "energy_above_that_mixture_meV_per_atom": -13}, "notes_on_the_results": {"notes": ["Through its 4 Br and 2 F, Nb shares edges with 2 Nb.", "The strongest bonds, judged by their lengths, form chains, and the shortest contact between those is Br–F at 3.33 Å.", "Learned potentials relaxed some other structures of this formula and put them higher, and DFT didn't calculate them, so one may still be lower.", "The relaxed crystal is itself among the listed phases, one from our own calculations.", "No moments survive from a start with parallel spins.", "The band gap is indirect, from the zone-boundary point k = (0, 0.5, 0.5) to Γ. The least direct gap lies at Γ. Here k is in the reciprocal axes of the conventional cell."]}, "run_times": {"relaxation_and_ground_state": ["The learned potential PET-MAD, first guess at the structure, which DFT may not use (10 atoms): 9 s on 4 vCPUs (Intel Xeon).", "r²SCAN+rVV10 single point (10 atoms, 45 k-points, spin-polarised): 9 s on 4 vCPUs (Intel Xeon).", "r²SCAN+rVV10 relaxation, 2 runs (10 atoms, 45 k-points): 5 s (2 steps) and 13 s (9 steps) on 4 vCPUs (Intel Xeon).", "r²SCAN+rVV10 relaxation (10 atoms, 192 k-points, 2 steps): 6 s on 16 vCPUs (Intel Xeon).", "r²SCAN+rVV10 single point with band energies, 2 runs (10 atoms, 45 k-points): 5 s (bands at 11 k-points) and 9 s (bands at 52 k-points) on 4 vCPUs (Intel Xeon).", "Together these used 4.9 vCPU-minutes."]}}